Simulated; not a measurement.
{"formula": "CuMg2AlSe4", "space_group": "I-42m", "property": "point defect", "of": {"defect": "Cu vacancy"}, "method": {"name": "r²SCAN supercell at one k-point, searched from several starting structures in PBEsol, corrected for its size, and set against HSE06's band edges", "program": "VASP 6.6.1, with our DFT code for the band edges and the permittivity, and pydefect 0.10.1 for the correction", "known_error": "This sort of defect wasn't checked systematically, but donors' levels deeper than 0.1 eV were 0.4 eV from measured ones on average, and anion vacancies' 0.6 eV, and localised holes were up to 0.8 eV too deep; formation energies were 0.5 eV off for Schottky and Frenkel pairs, nearly all in halides, and a like calculation of neutral oxygen vacancies was 0.8 eV off."}, "notes": ["Charges from +1 to −1 were calculated, in a supercell of 48 atoms whose images lie 10.8 Å apart. There, at one mean-value k-point, away from Γ, VASP relaxed six defect structures with PBEsol, and then, with r²SCAN, the best at each charge that the defect held. A relaxation stops, often at its first step in the second functional, once it is predicted to gain under 4 meV more in the first or 8 meV in the second, and that gain is counted. One that runs out of steps may have up to 50 meV left. The size correction (after Kumagai and Oba) uses a static permittivity of 7.5 to 7.7 by axis.", "The remaining notes are on the crystal's structure and ground state.", "r²SCAN puts Cu's and Ag's filled d levels too high, so such a compound's gap is typically 0.6 to 1.1 eV too narrow, and can close."], "caution": "Some of these results are doubtful; see the notes after them.", "values": {"host_band_gap_eV": 2.72, "stable_charges": [0, -1], "further_charges_may_be_stable": true, "transition_levels": [{"charges": "0/-1", "above_valence_band_eV": 0.48, "below_conduction_band_eV": 2.23, "kind": "hole localised at the defect"}], "formation_energy_with_fermi_level_at_valence_band_top_eV": {"0": 0.83, "-1": 1.32}, "formation_energy_with_fermi_level_in_mid_gap_eV": -0.04, "growth_for_these_energies": {"favours_the_defect": "most", "chemical_potentials_from_elements_at_0_K_eV": {"Cu": -0.37}, "in_equilibrium_with": ["the phases into which the crystal would decompose, in its place", "solid MgSe from the Materials Project", "solid CuAlSe₂ from the Materials Project", "solid Cu₂AlSe₃ from OQMD", "solid MgAl₂Se₄ (structure by analogy)"]}, "opposite_growth": {"chemical_potentials_from_elements_at_0_K_eV": {"Cu": 0.0}, "in_equilibrium_with": ["the phases into which the crystal would decompose, in its place", "elemental Cu"], "adds_to_formation_energy_eV": 0.37}, "unpaired_electrons": {"0": 1, "-1": 0}, "capture_of_a_carrier": {"charge_before": 0, "captures": "electron", "zero_phonon_line_eV": 2.23, "relaxation_energy_eV": 0.19, "mean_phonon_energy_meV": 34, "huang_rhys_factor": 5.5, "classical_barrier_to_nonradiative_capture_eV": 5.57, "emission_peak_if_radiative_eV": 2.04, "emission_width_at_300_K_eV": 0.25}}, "structure": {"cell": {"a": 5.767, "c": 11.493}, "sites": [["Cu", "2a", 0, 0, 0], ["Mg", "4d", 0, 0.5, 0.25], ["Al", "2b", 0, 0, 0.5], ["Se", "8i", 0.2457, 0.2457, 0.3844]], "relaxed_in": "r²SCAN", "starting_structure": "a calculated one from the Alexandria database"}, "ground_state": {"method": "r²SCAN", "program": "our DFT code", "energy_above_hull_meV_per_atom": 18, "magnetic_order": "none"}, "notes_on_the_results": {"notes": ["Aligned by the mean electrostatic potential, HSE06's valence-band top lies 0.74 eV below r²SCAN's, and its conduction-band bottom 0.04 eV above r²SCAN's, whose gap is 1.94 eV with the supercell's settings. Unless it is said below, a deep level stays put while those edges move, so its depth changes by that edge's shift.", "At the level (0/−1) the hole is localised on a single Cu (one with 4 Se neighbours). Its energy is taken from the orbital that it empties, in the distorted cell with that orbital filled, since r²SCAN would spread it out, and moves with the valence-band top from r²SCAN to HSE06. It isn't known whether the defect can turn positive, since no starting structure put a second hole into the first one's distortion.", "At a charge of −1, its 4 nearest Se (at first 2.46 Å away) move by under 0.05 Å on average. At a charge of 0 the defect has the localised hole. 69% of its orbital is on one Cu. The Cu's 4 bonds to Se, of 2.47 Å, change by between −0.01 and +0.01 Å.", "These energies put the crystal 18 meV per atom above its competing phases of other formulas, which is within the functional's error, so it is taken as level with them, which narrows the chemical potentials' range or fixes them.", "At a charge of 0 the defect can capture an electron from the conduction-band bottom, which frees 2.23 eV. The atoms then move, by 1.6 amu^½ Å in mass-weighted distance, and give 0.19 eV to phonons, so the emission peaks at 2.04 eV. Of that relaxation, 0.09 eV is the correction for the cell's size, mostly for the ions' polarisation beyond it. The motion and its forces are only those within the cell. By the forces that set off that motion, the phonons' mean energy is 34 meV, and so the Huang–Rhys factor is 5.5. That makes the band 0.19 eV wide at half its height in the cold, and 0.25 eV at 300 K. The two states' parabolas cross 5.6 eV up, which is the classical barrier to capture without light. Any error in HSE06's gap passes into these energies. Stiff modes rule the phonons' mean energy, so the Huang–Rhys factor is a lower bound. In our tests in GaN, this method's emission peaks were 0.15 to 0.9 eV too low.", "With the Fermi level less than 1.40 eV below the conduction-band bottom its energy is below zero, so it would form until it had pushed the Fermi level back.", "HSE06 often makes so wide a gap too narrow, by a few tenths of an eV or, in the widest, by over 2 eV, so levels may lie further from one edge or both than is given, and one just inside the true gap may be missed. The edges' error also passes into the formation energies of charged states, and of those with a shallow or localised carrier."]}, "run_times": {"this_property": ["Our DFT code, r²SCAN single point (8 atoms, 75 k-points): 10 s on 4 vCPUs (AMD EPYC).", "Our DFT code, HSE06 single point with band energies (8 atoms, 75 k-points, bands at 2 k-points): 40 s on 16 vCPUs (AMD EPYC).", "Our DFT code, r²SCAN single point with band energies (8 atoms, 5×5×5 k-mesh, bands at 4 k-points): 11 s on 4 vCPUs (AMD EPYC).", "Our DFT code, r²SCAN DFPT Γ-point phonons, permittivity and Born charges with their ground state (8 atoms, 75 k-points, further k-points of its own for the field's response): 34 s on 16 vCPUs (AMD EPYC).", "pydefect, finite-size charge corrections, 9 runs: 2 to 3 s each on 4 vCPUs (AMD EPYC), summing to 24 s.", "Its runs, timed or not, include those on the perfect crystal, and any on an element, but not those behind its hull of competing phases."]}}